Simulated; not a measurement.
{"series": "Wet etching of Al(OH)₂(H₂O)–SbH₂, with 3 further water molecules", "what_changes": "the etchant", "about": "These values are gathered from the members' own records, and the series may have further members that aren't given here. A pair of members is compared in the methods that have both. The methods disagree on it if two put it in opposite orders, each by more than any stated margin, and it's otherwise too close to tell if one is within that margin. Signs are counted likewise. A percentage is null where the mean size is within the margin. Agreement between methods doesn't show that they're right.", "quantities": [{"quantity": "the free-energy barrier at 25 °C, in kJ/mol, as the largest rise from the separate reactants, their complex or an intermediate", "methods_and_checks": ["Each cluster is a free molecule, whose name gives the bond that breaks after a dash, or as atoms 1 and 2 of its SMILES, and one step's rate isn't a film's etch rate. The functionals' values are def2-TZVPD single points by PySCF 2.15.1, in SMD water unless another continuum is named, on B3LYP-D4's structures, which a learned potential proposed, and with B3LYP-D4's vibrations. Any CCSD(T) is Psi4 1.11's DLPNO, with MP2's correction to the basis limit and ωB97M-V's solvation. The separate reactants are the cluster alone, and the etchant with its waters, each at 1 mol/L but for water, which is pure. Every method's barrier is along the path whose top is the lowest found by ωB97M-V, though it may start from a minimum beside that path, and every method's highest free energy is on that same path, which needn't be the lowest by the other methods. These calculations missed their check against measurements. ωB97M-V's barriers are 13 kJ/mol (17%) off on average for molecules in water, and order 49 of 53 clearly different pairs rightly, but its differences are about as far off as the measured ones are large. Against films' etch rates it's 27 kJ/mol (30%) off for Si, Ge and their compounds, and 44 (54%) too low for metals' oxides. It orders only 24 of 35 clear pairs of films rightly, and wrongly makes nitride faster than silica in dilute HF, and Ge slower than Si in H₂O₂.", "A metal starts with at most four neighbours here, fewer than it has in many solids, and so may react far more easily than its film. Its levels include its uptake of water, which is taken to be fast, so they aren't like for like with a nonmetal's. It can take up only the case's own few waters, which it shares with any second metal, so it may still have too few.", {"for": ["OH⁻", "H₃O⁺ (hydrolysis)"], "about": "Water's own path also runs in such a bath, so a barrier above water's doesn't mean that this etchant slows the step."}, {"for": ["HCl"], "about": "The etchant's parts start together, and the cost of bringing them together from a dilute bath is left out."}, {"for": ["H₂O₂, as an oxidant"], "about": "In our oxidations by peroxides, ωB97M-V is on average 14 kJ/mol (about 12% of the barrier) above CCSD(T) at 100 highest saddles whose O–O is over 1.7 Å, by up to 49, but on average level with it at 292 shorter ones. So a barrier with a long O–O is probably too high, and its choice between two mechanisms with unlike O–O lengths is unreliable."}, {"for": ["H₂O₂, as an oxidant", "Br₂, as an oxidant"], "about": "The products' complex is the lowest oxidised form that was found, which may lie further steps beyond the last saddle."}], "members": [{"member": "water", "note": "Hydrolysis.", "ωB97M-V": 19.6, "PBE0-D3(BJ)": 27.1, "r²SCAN-D4": 21.9, "LC-ωPBE-D3(BJ)": 29.7, "ωB97M-V in C-PCM": 26.5}, {"member": "OH⁻", "note": "Hydrolysis.", "ωB97M-V": 10.7, "PBE0-D3(BJ)": 9.4, "r²SCAN-D4": 5.7, "LC-ωPBE-D3(BJ)": 9.9, "ωB97M-V in C-PCM": 11.8}, {"member": "H₃O⁺ (hydrolysis)", "note": "Hydrolysis.", "ωB97M-V": 23.6, "PBE0-D3(BJ)": 41.8, "r²SCAN-D4": 33.1, "LC-ωPBE-D3(BJ)": 36.5, "ωB97M-V in C-PCM": 29.1}, {"member": "HF", "note": "Binding first.", "ωB97M-V": 31.1, "PBE0-D3(BJ)": 41.3, "r²SCAN-D4": 37.1, "LC-ωPBE-D3(BJ)": 35.2, "ωB97M-V in C-PCM": 40.6}, {"member": "H₃PO₄", "note": "Binding first.", "ωB97M-V": 34.3, "PBE0-D3(BJ)": 39.7, "r²SCAN-D4": 37.9, "LC-ωPBE-D3(BJ)": 35.5, "ωB97M-V in C-PCM": 31.2}, {"member": "HCl", "note": "Binding first. Its zero leaves out the coming together of Cl⁻ and H₃O⁺ from a dilute bath, whose free energy is +22 kJ/mol by ωB97M-V at 1 mol/L, from three waters round each.", "ωB97M-V": 34.0, "PBE0-D3(BJ)": 43.5, "r²SCAN-D4": 36.9, "LC-ωPBE-D3(BJ)": 37.5, "ωB97M-V in C-PCM": 31.0}, {"member": "H₂O₂, as an oxidant", "note": "Oxidation in several steps.", "ωB97M-V": 36.9, "PBE0-D3(BJ)": 33.7, "r²SCAN-D4": 22.5, "LC-ωPBE-D3(BJ)": 56.1, "ωB97M-V in C-PCM": 40.4}, {"member": "Br₂, as an oxidant", "note": "Oxidation in one step. Its record lists a doubt.", "PBE0-D3(BJ)": 32.3, "r²SCAN-D4": 26.4, "LC-ωPBE-D3(BJ)": 36.5, "ωB97M-V in C-PCM": 29.2}]}, {"quantity": "the path's highest free energy above the separate reactants at 25 °C, in kJ/mol", "methods_and_checks": ["Each cluster is a free molecule, whose name gives the bond that breaks after a dash, or as atoms 1 and 2 of its SMILES, and one step's rate isn't a film's etch rate. The functionals' values are def2-TZVPD single points by PySCF 2.15.1, in SMD water unless another continuum is named, on B3LYP-D4's structures, which a learned potential proposed, and with B3LYP-D4's vibrations. Any CCSD(T) is Psi4 1.11's DLPNO, with MP2's correction to the basis limit and ωB97M-V's solvation. The separate reactants are the cluster alone, and the etchant with its waters, each at 1 mol/L but for water, which is pure. Every method's barrier is along the path whose top is the lowest found by ωB97M-V, though it may start from a minimum beside that path, and every method's highest free energy is on that same path, which needn't be the lowest by the other methods. These calculations missed their check against measurements. ωB97M-V's barriers are 13 kJ/mol (17%) off on average for molecules in water, and order 49 of 53 clearly different pairs rightly, but its differences are about as far off as the measured ones are large. Against films' etch rates it's 27 kJ/mol (30%) off for Si, Ge and their compounds, and 44 (54%) too low for metals' oxides. It orders only 24 of 35 clear pairs of films rightly, and wrongly makes nitride faster than silica in dilute HF, and Ge slower than Si in H₂O₂.", "A metal starts with at most four neighbours here, fewer than it has in many solids, and so may react far more easily than its film. Its levels include its uptake of water, which is taken to be fast, so they aren't like for like with a nonmetal's. It can take up only the case's own few waters, which it shares with any second metal, so it may still have too few.", {"for": ["OH⁻", "H₃O⁺ (hydrolysis)"], "about": "Water's own path also runs in such a bath, so a barrier above water's doesn't mean that this etchant slows the step."}, {"for": ["HCl"], "about": "The etchant's parts start together, and the cost of bringing them together from a dilute bath is left out."}, {"for": ["H₂O₂, as an oxidant"], "about": "In our oxidations by peroxides, ωB97M-V is on average 14 kJ/mol (about 12% of the barrier) above CCSD(T) at 100 highest saddles whose O–O is over 1.7 Å, by up to 49, but on average level with it at 292 shorter ones. So a barrier with a long O–O is probably too high, and its choice between two mechanisms with unlike O–O lengths is unreliable."}, {"for": ["H₂O₂, as an oxidant", "Br₂, as an oxidant"], "about": "The products' complex is the lowest oxidised form that was found, which may lie further steps beyond the last saddle."}], "members": [{"member": "water", "ωB97M-V": 9.3, "PBE0-D3(BJ)": 7.0, "r²SCAN-D4": 0.8, "LC-ωPBE-D3(BJ)": 16.7, "ωB97M-V in C-PCM": 4.5}, {"member": "OH⁻", "ωB97M-V": -60.6, "PBE0-D3(BJ)": -55.8, "r²SCAN-D4": -62.3, "LC-ωPBE-D3(BJ)": -47.4, "ωB97M-V in C-PCM": -84.2}, {"member": "H₃O⁺ (hydrolysis)", "ωB97M-V": 13.8, "PBE0-D3(BJ)": 22.3, "r²SCAN-D4": 15.3, "LC-ωPBE-D3(BJ)": 26.6, "ωB97M-V in C-PCM": 15.6}, {"member": "HF", "ωB97M-V": 20.4, "PBE0-D3(BJ)": 20.5, "r²SCAN-D4": 15.5, "LC-ωPBE-D3(BJ)": 20.2, "ωB97M-V in C-PCM": 20.1}, {"member": "H₃PO₄", "ωB97M-V": 19.2, "PBE0-D3(BJ)": 10.4, "r²SCAN-D4": 9.0, "LC-ωPBE-D3(BJ)": 16.3, "ωB97M-V in C-PCM": 12.4}, {"member": "HCl", "ωB97M-V": -1.9, "PBE0-D3(BJ)": 11.8, "r²SCAN-D4": 7.9, "LC-ωPBE-D3(BJ)": 5.9, "ωB97M-V in C-PCM": -11.5}, {"member": "H₂O₂, as an oxidant", "ωB97M-V": 35.6, "PBE0-D3(BJ)": 21.9, "r²SCAN-D4": 7.7, "LC-ωPBE-D3(BJ)": 54.1, "ωB97M-V in C-PCM": 27.0}, {"member": "Br₂, as an oxidant", "PBE0-D3(BJ)": 29.9, "r²SCAN-D4": 24.1, "LC-ωPBE-D3(BJ)": 36.5}]}, {"quantity": "the free energy of the whole reaction with the neutral reagent, between separate molecules with no explicit water at 25 °C, in kJ/mol", "methods_and_checks": ["Each cluster is a free molecule, whose name gives the bond that breaks after a dash, or as atoms 1 and 2 of its SMILES, and one step's rate isn't a film's etch rate. The functionals' values are def2-TZVPD single points by PySCF 2.15.1, in SMD water unless another continuum is named, on B3LYP-D4's structures, which a learned potential proposed, and with B3LYP-D4's vibrations. Any CCSD(T) is Psi4 1.11's DLPNO, with MP2's correction to the basis limit and ωB97M-V's solvation. The separate reactants are the cluster alone, and the etchant with its waters, each at 1 mol/L but for water, which is pure.", "Against eight measured equilibria, ωB97M-V's net reactions are 28 kJ/mol (109%) too favourable for the four in which HF replaces a borate's OH, and 6 (47%) off on average for the rest.", {"for": ["HF"], "about": "Against the NBS tables (Wagman et al., J. Phys. Chem. Ref. Data 11, Suppl. 2, 1982), ωB97M-V in SMD hydrates a lone HF 14 kJ/mol (43%) too weakly, and a water 4 kJ/mol (16%) too strongly, which by itself makes the side with HF too high."}], "members": [{"member": "water", "ωB97M-V": -87.1, "PBE0-D3(BJ)": -72.1, "r²SCAN-D4": -87.2, "LC-ωPBE-D3(BJ)": -78.2, "CCSD(T)": -83.8, "ωB97M-V in C-PCM": -84.8}, {"member": "HF", "ωB97M-V": -143.4, "PBE0-D3(BJ)": -127.7, "r²SCAN-D4": -145.2, "LC-ωPBE-D3(BJ)": -134.8, "CCSD(T)": -141.2, "ωB97M-V in C-PCM": -139.2}, {"member": "H₃PO₄", "ωB97M-V": -124.5, "PBE0-D3(BJ)": -113.1, "r²SCAN-D4": -126.6, "LC-ωPBE-D3(BJ)": -118.7, "CCSD(T)": -123.0, "ωB97M-V in C-PCM": -128.1}, {"member": "HCl", "ωB97M-V": -124.6, "PBE0-D3(BJ)": -113.9, "r²SCAN-D4": -124.9, "LC-ωPBE-D3(BJ)": -117.5, "CCSD(T)": -121.7, "ωB97M-V in C-PCM": -119.4}, {"member": "HBr", "ωB97M-V": -123.7, "PBE0-D3(BJ)": -114.2, "r²SCAN-D4": -123.1, "LC-ωPBE-D3(BJ)": -117.5, "CCSD(T)": -120.6, "ωB97M-V in C-PCM": -118.3}, {"member": "H₂O₂, as an oxidant", "note": "The form of [OH][Al]([OH])(<-[OH2])[O][SbH2] that is used has OH(Al) and OH(Al)(Sb) in place of the named form's O(Al)(Sb) and OH₂(Al), since none was found that is clearly lower by ωB97M-V.", "ωB97M-V": -433.0, "PBE0-D3(BJ)": -410.6, "r²SCAN-D4": -425.5, "LC-ωPBE-D3(BJ)": -425.9, "CCSD(T)": -439.8, "ωB97M-V in C-PCM": -412.2}, {"member": "Br₂, as an oxidant", "ωB97M-V": -310.8, "PBE0-D3(BJ)": -301.0, "r²SCAN-D4": -311.6, "LC-ωPBE-D3(BJ)": -308.3, "CCSD(T)": -306.7, "ωB97M-V in C-PCM": -295.7}], "agreement": {"margin": 4.0, "all methods": {"on_each_member's_sign": {"agree": 7, "disagree": 0}, "on_each_pair's_order": {"agree": 18, "disagree": 0, "too_close_to_tell": 3}}, "PBE0-D3(BJ) against ωB97M-V": {"on_each_member's_sign": {"agree": 7, "disagree": 0}, "on_each_pair's_order": {"agree": 18, "disagree": 0, "too_close_to_tell": 3}, "mean_difference": 13.5, "mean_absolute_difference_as_percent_of_the_mean_size": 7.0, "mean_absolute_difference_in_changes_between_members_as_percent_of_their_mean_size": 3.8}, "r²SCAN-D4 against ωB97M-V": {"on_each_member's_sign": {"agree": 7, "disagree": 0}, "on_each_pair's_order": {"agree": 18, "disagree": 0, "too_close_to_tell": 3}, "mean_difference": 0.429, "mean_absolute_difference_as_percent_of_the_mean_size": 1.0, "mean_absolute_difference_in_changes_between_members_as_percent_of_their_mean_size": 2.4}, "LC-ωPBE-D3(BJ) against ωB97M-V": {"on_each_member's_sign": {"agree": 7, "disagree": 0}, "on_each_pair's_order": {"agree": 18, "disagree": 0, "too_close_to_tell": 3}, "mean_difference": 6.6, "mean_absolute_difference_as_percent_of_the_mean_size": 3.4, "mean_absolute_difference_in_changes_between_members_as_percent_of_their_mean_size": 1.8}, "CCSD(T) against ωB97M-V": {"on_each_member's_sign": {"agree": 7, "disagree": 0}, "on_each_pair's_order": {"agree": 18, "disagree": 0, "too_close_to_tell": 3}, "mean_difference": 1.47, "mean_absolute_difference_as_percent_of_the_mean_size": 1.8, "mean_absolute_difference_in_changes_between_members_as_percent_of_their_mean_size": 2.6}, "ωB97M-V in C-PCM against ωB97M-V": {"on_each_member's_sign": {"agree": 7, "disagree": 0}, "on_each_pair's_order": {"agree": 18, "disagree": 0, "too_close_to_tell": 3}, "mean_difference": 7.06, "mean_absolute_difference_as_percent_of_the_mean_size": 4.2, "mean_absolute_difference_in_changes_between_members_as_percent_of_their_mean_size": 7.0}}}]}